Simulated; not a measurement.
{"formula": "Ni2Zn3Si", "space_group": "Fd-3m", "property": "Bader charges", "method": {"name": "r²SCAN, with Bader's analysis of the density", "program": "our DFT code", "known_error": "In our tests on over 100 crystals, our DFT code's and VASP's mean charges of an element differed by 0.01 e in the median, and by about 0.3 e at most, in perchlorates, where our DFT code's match a calculation with all the electrons."}, "notes": ["A Bader charge is not an oxidation state: in a salt it's usually smaller, and in an alloy it also counts how the atoms share the space.", "Our own script averages the atoms' charges, and gives any maximum of the density on a bond between two like atoms of a non-metal or metalloid to those atoms.", "Electrons between the atoms, as in an electride, count as an atom's unless the density has a maximum there."], "structure": {"origin_choice": 2, "cell": {"a": 10.591}, "sites": [["Ni", "32e", 0.2113, 0.2113, 0.2113], ["Zn", "48f", 0.4377, 0.125, 0.125], ["Si", "16c", 0, 0, 0]], "relaxed_in": "r²SCAN", "starting_structure": "a calculated one from the Materials Project"}, "values": {"mean_charges_e": {"Ni": -0.52, "Zn": 0.25, "Si": 0.29}, "mean_basin_volumes_Å3": {"Ni": 12.1, "Zn": 12.8, "Si": 11.6}}, "ground_state": {"method": "r²SCAN", "program": "our DFT code", "energy_above_hull_meV_per_atom": 0, "magnetic_order": "none"}, "run_times": {"this_property": ["Our DFT code, r²SCAN single point with Bader charges (24 atoms, 7×7×7 k-mesh): 68 s on 4 vCPUs (AMD EPYC)."]}}